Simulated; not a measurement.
{"formula": "Zr3TiFe8", "space_group": "R3m", "property": "magnetic moments under pressure", "method": {"name": "r²SCAN, from cells of slightly less and more volume with the shape and atoms relaxed, at 0 K", "program": "dft", "known_error": "In our tests of r²SCAN on three strongly magnetic metals, the net moment's fall with pressure was within 12% of the measured one in two of them, but three times too small in YFe₂, and in 29 crystals whose d ln m/d ln V was 1 or more, another meta-GGA found no magnetic order in half, and typically differed by a factor of two in the rest."}, "notes": ["The remaining notes are on the crystal's structure and ground state.", "r²SCAN puts the magnetic metals Cr, Fe and Co too low in energy beside many of their compounds, so one that has been made can seem unstable, most of all where that element is among its competing phases.", "r²SCAN can give a metal moments that are too large, or that the real one lacks, and can choose the wrong order."], "structure": {"cell": {"a": 4.975, "c": 24.377}, "sites": [["Zr", "3a", 0, 0, 0], ["Zr", "3a", 0, 0, 0.1263], ["Zr", "3a", 0, 0, 0.5036], ["Ti", "3a", 0, 0, 0.6271], ["Fe", "3a", 0, 0, 0.3139], ["Fe", "3a", 0, 0, 0.8142], ["Fe", "9b", 0.167, 0.833, 0.3966], ["Fe", "9b", 0.1668, 0.8332, 0.8983]], "relaxed_in": "r²SCAN", "starting_structure": "a calculated one from the Materials Project"}, "values": {"log_moment_slope_with_log_volume": 1.09, "hydrostatic_bulk_modulus_GPa": 139}, "ground_state": {"method": "r²SCAN", "program": "dft", "energy_above_hull_meV_per_atom": 2, "magnetic_order": "ferrimagnetic"}, "notes_on_the_results": {"notes": ["With 2% less and more volume (steps of 0.02 in ln V), and the shape and atoms relaxed, in the same magnetic order, the pressure changes by +2.92 and −2.65 GPa, which is a bulk modulus of 139 GPa. Each 1% of volume changes a by 0.33% and c by 0.33%.", "The integral of the spin density's size, which is 2.19 μB per atom, changes by −2.22% when squeezed and by +2.16% when stretched, so d ln m/d ln V is 1.09. The net moment changes by −0.188 and +0.209 μB per formula unit."]}, "run_times": {"this_property": ["r²SCAN relaxation in a fixed cell, 5 runs (12 atoms, 500 k-points, spin-polarised): from 19 s to 49 s (both of those: 2 steps) on 16 vCPUs, summing to 2.6 min."]}}